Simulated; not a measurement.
{"formula": "LiInSn2Cl6", "space_group": "R3", "property": "refractive index and optical absorption", "method": {"name": "r²SCAN+rVV10 by independent particles, moved to HSE06's gap, without excitons, local fields, phonons or spin–orbit coupling", "program": "dft", "known_error": "In our tests on 54 crystals with direct gaps over 1.2 eV, it missed the refractive index measured below the gap by 3% on average, while Abbe numbers were about a quarter too high, and absorption near the edge was often only half the measured."}, "notes": ["Local fields would lower the index and the absorption most for light polarised perpendicular to its layers. In our tests on four layered semiconductors, that index less the one within the layers was 0.2 to 0.6 too high, so a large birefringence may be half the real one, and a small one many times too small or of the wrong sign.", "The onsets share the error of HSE06's gap. In our tests on 31 oxides and halides of Zn, Cd, Ga, In, Ge, Sn or Sb, HSE06's gap was nearly always narrower than the measured one, by 0.55 eV on average.", "If this is a halide perovskite, its gap with the coupling is far too narrow: in our tests by 0.5 eV with germanium, and in static cubic cells by 1.1 to 2.1 with tin and 1.5 with lead.", "The remaining notes are on the crystal's structure and ground state.", "The gap of a halide in r²SCAN+rVV10 is typically 25 to 35% too narrow, by our tests."], "caution": "Some of these results are doubtful; see the notes after them.", "values": {"refractive_index_at_long_wavelengths": 2.08, "electronic_permittivity": 4.31, "refractive_index_at_589_nm": 2.19, "refractive_index_at_589_nm_by_polarisation": {"across c": 2.18, "along c": 2.21}, "birefringence_at_long_wavelengths": 0.011, "birefringence_at_589_nm": 0.024, "abbe_number": 12, "onset_of_direct_absorption_at_1_per_μm_eV": 3.16, "onset_above_band_gap_eV": 0.07, "onset_of_direct_absorption_at_10_per_μm_eV": 3.76, "direct_absorption_at_589_nm_per_μm": 0, "efficiency_of_an_ideal_solar_cell_0.5_μm_thick_by_direct_absorption_percent": 2.9}, "structure": {"cell": {"a": 6.875, "c": 20.762}, "sites": [["Li", "3a", 0, 0, 0], ["In", "3a", 0, 0, 0.4693], ["Sn", "3a", 0, 0, 0.1917], ["Sn", "3a", 0, 0, 0.6602], ["Cl", "9b", 0.0076, 0.3977, 0.5913], ["Cl", "9b", 0.0437, 0.7119, 0.7346]], "relaxed_in": "r²SCAN+rVV10", "starting_structure": "a calculated one from the Alexandria database"}, "ground_state": {"method": "r²SCAN+rVV10", "program": "dft", "energy_above_hull_meV_per_atom": 88, "magnetic_order": "none"}, "notes_on_the_results": {"notes": ["Every transition is moved up by 0.44 eV, which makes the least direct gap 3.14 eV, as in HSE06. The band gap in HSE06 is 3.10 eV, and without phonons nothing is absorbed between the two.", "The transition across r²SCAN+rVV10's least direct gap, at Γ, is allowed: its Kane energy 2|p|²/m is 1.65 eV, as a mean over polarisations (0.00 across c and 4.9 along c). Another strong transition lies only 0.10 eV higher, and isn't counted.", "The polarisations' onsets lie close together: their spread, from where one reaches 1 per μm to where all do, is 0.06 eV.", "Up to 10 eV, the mean ε₂, smoothed by 0.1 eV, has peaks of 4.8 at 4.2 eV and 5.6 at 6.1 eV.", "Sunlight (AM1.5G) offers 1.4 mA/cm² above the band gap of 3.10 eV, of which a film 500 nm thick on a mirror, with no reflection at its front, absorbs 1.1. With only the radiative loss of a perfect absorber with that gap, a film's efficiency would be 2.9%.", "Spin–orbit coupling, which is left out, narrows the least direct gap by 0.09 eV, and may move the onsets by as much."]}, "run_times": {"this_property": ["HSE06 single point with band energies (10 atoms, 50 k-points, bands at 3 k-points): 46 s on 16 vCPUs (Intel Xeon).", "r²SCAN+rVV10 single point with independent-particle optics (10 atoms, 4×4×4 k-mesh, 94 bands, k·p interpolation between the k-points): 54 s on 4 vCPUs (Intel Xeon).", "r²SCAN+rVV10 single point with independent-particle optics (10 atoms, 4×4×4 k-mesh, 1 k-point for the optics, 22 empty bands): 39 s on 4 vCPUs (Intel Xeon).", "Together these used 18 vCPU-minutes."]}}